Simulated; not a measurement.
{"formula": "La2Rh2Ga", "space_group": "C2/c", "property": "orbital make-up of the electronic states", "method": {"name": "r²SCAN, with Löwdin's projections of the states", "program": "our DFT code", "known_error": "In our tests on 61 crystals, our DFT code and VASP agreed within 0.05 eV on a centre and 1 point on a share nine times in ten, but another choice of orbitals often changes a share by 10 to 60% of itself, and typically moves a centre by 0.1 eV, or by 0.3 for an early metal's d and 0.7 for a metal's p."}, "notes": ["Our DFT code projects the states on free atoms' orbitals, made orthogonal by Löwdin's method, and our own script averages over energy, so counts and shares are approximate.", "A shell's centre is the mean energy of the middle 80% of its filled states, over all its element's atoms, and its marks are the means around their 10% and 90% points. Its count includes its share of the bonds, so a formally empty shell has one too.", "Energies are from the Fermi level, and states are counted down to −12 eV, or −17 for La 5d, Ga 4s and Ga 4p. A shell may have gaps between its marks, so its centre is a mean and needn't be a level. Weight in a distant band can pull a mark far out, and the centre too.", "Densities of states are of both spins, and are converged to about 5%, except beside narrow peaks and in dips. Those at the Fermi level are averaged over about 0.1 eV, so beside a steep edge they take in its tail.", "The rest of the states lies in shells that aren't named, such as most elements' outer s, or in no orbital, as between the atoms. Most metals' empty p shells aren't projected on, so their neighbours' counts and shares take in part of that weight.", "The d shell of La is wide enough to take in part of the neighbours' states, so its weight in the filled states and at the Fermi level can be too high.", "The f shell of La is empty in the free atom, so its count is mixed in from other states, and its weight in the filled states and at the Fermi level depends much on the projection."], "structure": {"cell": {"a": 10.199, "b": 5.664, "c": 7.926, "beta": 105.82}, "sites": [["La", "8f", 0.1465, 0.1545, 0.1488], ["Rh", "8f", 0.13, 0.3646, 0.5106], ["Ga", "4e", 0, 0.6348, 0.25]], "relaxed_in": "r²SCAN", "starting_structure": "a calculated one from the Alexandria database"}, "values": {"filled_shells": {"La 5d": {"electrons_per_atom": 2.1, "centre_eV": -2.35, "lower_mark_eV": -5.0, "upper_mark_eV": -0.4}, "La 4f": {"electrons_per_atom": 0.2, "centre_eV": -1.88, "lower_mark_eV": -3.3, "upper_mark_eV": -0.3}, "Rh 4d": {"electrons_per_atom": 8.3, "centre_eV": -2.43, "lower_mark_eV": -3.6, "upper_mark_eV": -1.3}, "Ga 4s": {"electrons_per_atom": 1.2, "centre_eV": -6.7, "lower_mark_eV": -7.2, "upper_mark_eV": -2.9}, "Ga 4p": {"electrons_per_atom": 2.0, "centre_eV": -2.39, "lower_mark_eV": -4.0, "upper_mark_eV": -0.3}}, "states_at_the_fermi_level_per_eV_per_atom": 0.45, "mean_states_per_eV_per_atom_in_ranges_from_the_fermi_level": {"−1.5 to 0 eV": 0.68, "−0.3 to 0 eV": 0.57, "0 to 0.3 eV": 0.64, "0 to 1.5 eV": 0.83}, "shares_at_the_fermi_level_percent": {"La 5d": 42, "Rh 4d": 24, "Ga 4p": 16, "La 4f": 5, "Ga 4s": 1, "the rest": 11}, "states_at_the_fermi_level_per_eV_per_atom_of_its_element": {"La 5d": 0.48, "La 4f": 0.054, "Rh 4d": 0.27, "Ga 4s": 0.03, "Ga 4p": 0.37}}, "ground_state": {"method": "r²SCAN", "program": "our DFT code", "energy_above_hull_meV_per_atom": 2, "magnetic_order": "none"}, "notes_on_the_results": {"notes": ["Within 1.5 eV of the Fermi level the density of states, per eV and atom and averaged over about 0.1 eV, is highest (1.33) at −1.40 eV. Within 1.5 eV of the Fermi level it is lowest (0.45) at the Fermi level."]}, "run_times": {"this_property": ["Our DFT code, r²SCAN single point with density of states (10 atoms, 245 k-points, 1,764-point k-mesh for the density of states): 65 s on 16 vCPUs (AMD EPYC)."]}}